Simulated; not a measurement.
{"formula": "Mg2Cd3TeS4", "space_group": "I-4m2", "property": "self-trapping of a carrier as a small polaron", "of": {"carrier": "hole"}, "method": {"name": "r²SCAN+rVV10 supercell at one k-point, searched from several distortions in PBEsol, with the carrier's self-interaction avoided by taking its energy from an orbital of the distorted, neutral cell and its forces from a run with a twentieth of it", "program": "VASP 6.6.1, with our DFT code for the permittivities", "known_error": "In 34 cases in oxides and halides, of which only three were free holes, it agreed with measurement on whether a carrier traps itself."}, "notes": ["Only a few of the crystal's bonds and sites were distorted, so a trap elsewhere isn't ruled out.", "The values leave out spin–orbit coupling.", "The remaining notes are on the crystal's structure and ground state.", "The gap in r²SCAN+rVV10 is typically 20 to 30% too narrow, by our tests."], "caution": "Some of these results are doubtful; see the notes after them.", "values": {"trapping_energy_eV": 0.0}, "structure": {"cell": {"a": 4.211, "c": 28.906}, "sites": [["Mg", "4e", 0, 0, 0.4066], ["Cd", "2a", 0, 0, 0], ["Cd", "4e", 0, 0, 0.1875], ["Te", "2c", 0, 0.5, 0.25], ["S", "4f", 0, 0.5, 0.0495], ["S", "4f", 0, 0.5, 0.6375]], "relaxed_in": "r²SCAN+rVV10", "starting_structure": "a calculated one, made by putting other elements into a structure from the Materials Project or the Crystallography Open Database and relaxing it with the learned potential PET-OMat"}, "ground_state": {"method": "r²SCAN+rVV10", "program": "our DFT code", "energy_above_hull_meV_per_atom": 51, "magnetic_order": "none"}, "notes_on_the_results": {"notes": ["The supercell has 90 atoms, and its images lie 12.6 Å apart. In that cell, at one mean-value k-point, away from Γ, VASP relaxed five starting distortions with PBEsol, in which none bound the hole, and then the likeliest of them with r²SCAN+rVV10. In r²SCAN+rVV10, at that k-point, the undistorted cell's highest filled orbital is 80% on Te and 19% on Cd, counting only what lies within spheres about the atoms.", "No self-trapped hole was found. From the likeliest starting structure it spread too far to count as localised in both functionals, even when the forces that it exerts on the atoms were artificially increased. So the trapping energy is given as 0. A large polaron, wider than the cell, isn't ruled out.", "A starting distortion around a single atom was calculated for Te and S, and for no other element. The valence-band top is mixed with Cd's 4d levels, which r²SCAN+rVV10 puts too high. That favours a free hole, so a hole that would trap itself may have been missed."]}, "run_times": {"this_property": ["Our DFT code, r²SCAN single point, 2 runs (10 atoms): 8 s (49 k-points) and 33 s (243 k-points) on 4 vCPUs (Intel Xeon).", "Our DFT code, r²SCAN single point with band energies, 2 runs (10 atoms, 49 k-points): 5 s (bands at 8 k-points) and 15 s (bands at 34 k-points) on 4 vCPUs (AMD EPYC).", "Our DFT code, r²SCAN DFPT Γ-point phonons, permittivity and Born charges with their ground state (10 atoms, 81 k-points, 200-point k-mesh for the density and further k-points of its own for the field's response): 67 s on 16 vCPUs (AMD EPYC).", "pydefect, finite-size charge corrections, 3 runs: 2 to 3 s each on 4 vCPUs (AMD EPYC), summing to 8 s."]}}